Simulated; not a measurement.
{"formula": "MgNi6Al5", "space_group": "Immm", "property": "plasma frequency and Fermi velocity", "method": {"name": "r²SCAN", "program": "The DFT code and BoltzTraP2 26.3.1", "known_error": "In our tests on 28 metals, its plasma frequencies missed the measured ones by 13% in the median and were mostly too high, most of all in the magnets Fe and FeSn, at 1.7 and 2.6 times the measured."}, "notes": ["BoltzTraP2 interpolated the bands from 1734 irreducible k-points. The sums over the Fermi surface are at 300 K, without spin–orbit coupling. The plasma frequency is Drude's, unscreened. All electrons are taken to have one mean free path λ, which isn't calculated. Correlations that make electrons heavier are left out."], "structure": {"cell": {"a": 4.077, "b": 5.773, "c": 12.242}, "sites": [["Mg", "2a", 0, 0, 0], ["Ni", "4h", 0, 0.2375, 0.5], ["Ni", "8l", 0, 0.2561, 0.1714], ["Al", "2d", 0.5, 0, 0.5], ["Al", "4i", 0, 0, 0.3329], ["Al", "4j", 0.5, 0, 0.1643]], "relaxed_in": "r²SCAN", "starting_structure": "a calculated one from the Alexandria database"}, "values": {"plasma_frequency_eV": 6.26, "rms_fermi_velocity_1e5_m_per_s": 6.46, "resistivity_times_mean_free_path_1e-16_ohm_m2": 8.42, "lowest_plasma_frequency_eV": 6.01, "highest_plasma_frequency_eV": 6.41, "resistivity_times_mean_free_path_along_best_axis_1e-16_ohm_m2": 8.06, "resistivity_times_mean_free_path_along_worst_axis_1e-16_ohm_m2": 9.1}, "ground_state": {"method": "r²SCAN", "program": "dft", "energy_above_hull_meV_per_atom": 6, "magnetic_order": "none"}, "notes_on_the_results": {"notes": ["The plasma frequency is 6.41 eV along a, 6.36 along b and 6.01 along c, with a root mean square of 6.26. On their own k-mesh, these sums have 0.43 states per eV and atom at the Fermi level.", "The resistivity times λ is 8.06 × 10⁻¹⁶ Ω m² along a, 8.16 along b and 9.10 along c, with a harmonic mean of 8.42."]}, "run_times": {"this_property": ["r²SCAN single point with band energies, 8 runs (12 atoms, 320 k-points): from 10 s (bands at 93 k-points) to 20 s (bands at 867 k-points) on 16 vCPUs (AMD EPYC), summing to 2.0 min.", "BoltzTraP2, band interpolation and Boltzmann transport, 4 runs (12 atoms, 7 bands): from 9 s (93 irreducible k-points) to 27 s (1,734 irreducible k-points) on 4 vCPUs (AMD EPYC), summing to 55 s.", "Together these used 36 vCPU-minutes."]}}